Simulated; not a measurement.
{"formula": "ZrTi2Pd3", "space_group": "P4/mmm", "property": "orbital make-up of the electronic states", "method": {"name": "r²SCAN, with Löwdin's projections of the states", "program": "our DFT code", "known_error": "In our tests on 61 crystals, our DFT code and VASP agreed within 0.05 eV on a centre and 1 point on a share nine times in ten, but another choice of orbitals often changes a share by 10 to 60% of itself, and typically moves a centre by 0.1 eV, or by 0.3 for an early metal's d and 0.7 for a metal's p."}, "notes": ["Our DFT code projects the states on free atoms' orbitals, made orthogonal by Löwdin's method, and our own script averages over energy, so counts and shares are approximate.", "A shell's centre is the mean energy of the middle 80% of its filled states, over all its element's atoms, and its marks are the means around their 10% and 90% points. Its count includes its share of the bonds, so a formally empty shell has one too.", "Energies are from the Fermi level, and states are counted down to −12 eV, or −17 for Zr 4d and Ti 3d. A shell may have gaps between its marks, so its centre is a mean and needn't be a level. Weight in a distant band can pull a mark far out, and the centre too.", "Densities of states are of both spins, and are converged to about 5%, except beside narrow peaks and in dips. Those at the Fermi level are averaged over about 0.1 eV, so beside a steep edge they take in its tail.", "The rest of the states lies in shells that aren't named, such as most elements' outer s, or in no orbital, as between the atoms. Most metals' empty p shells aren't projected on, so their neighbours' counts and shares take in part of that weight.", "The remaining notes are on the crystal's structure and ground state.", "r²SCAN can give a metal moments that are too large, or that the real one lacks, and can choose the wrong order."], "structure": {"cell": {"a": 2.904, "c": 11.606}, "sites": [["Zr", "1a", 0, 0, 0], ["Ti", "2g", 0, 0, 0.3385], ["Pd", "1d", 0.5, 0.5, 0.5], ["Pd", "2h", 0.5, 0.5, 0.182]], "relaxed_in": "r²SCAN", "starting_structure": "a calculated one from the Alexandria database"}, "values": {"filled_shells": {"Zr 4d": {"electrons_per_atom": 3.1, "centre_eV": -1.94, "lower_mark_eV": -4.7, "upper_mark_eV": -0.3}, "Ti 3d": {"electrons_per_atom": 2.8, "centre_eV": -1.86, "lower_mark_eV": -4.7, "upper_mark_eV": -0.2}, "Pd 4d": {"electrons_per_atom": 9.2, "centre_eV": -3.79, "lower_mark_eV": -4.9, "upper_mark_eV": -2.3}}, "states_at_the_fermi_level_per_eV_per_atom": 0.83, "mean_states_per_eV_per_atom_in_ranges_from_the_fermi_level": {"−1.5 to 0 eV": 0.8, "−0.3 to 0 eV": 0.91, "0 to 0.3 eV": 0.88, "0 to 1.5 eV": 1.03}, "shares_at_the_fermi_level_percent": {"Ti 3d": 51, "Zr 4d": 20, "Pd 4d": 18, "the rest": 11}, "states_at_the_fermi_level_per_eV_per_atom_of_its_element": {"Zr 4d": 0.99, "Ti 3d": 1.27, "Pd 4d": 0.29}}, "ground_state": {"method": "r²SCAN", "program": "our DFT code", "energy_above_hull_meV_per_atom": 84, "magnetic_order": "antiferromagnetic"}, "notes_on_the_results": {"notes": ["Within 1.5 eV of the Fermi level the density of states, per eV and atom and averaged over about 0.1 eV, is highest (1.24) at +1.10 eV. Within 1.5 eV of the Fermi level it is lowest (0.52) at the lower end of that range."]}, "run_times": {"this_property": ["Our DFT code, r²SCAN single point with density of states (6 atoms, 432 k-points, 3,174-point k-mesh for the density of states, spin-polarised): 37 s on 16 vCPUs (AMD EPYC)."]}}